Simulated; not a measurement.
{"formula": "EuRe2O8", "space_group": "P-3m1", "property": "magnetocrystalline anisotropy and orbital moments", "method": {"name": "r²SCAN with spin–orbit coupling, by second variation with a local stand-in for r²SCAN's exchange–correlation kernel in the spins' response", "program": "dft", "known_error": "On insulators of Gd and Eu in our tests, the results that passed our checks missed the measured anisotropy by up to 0.4 meV for each such atom."}, "notes": ["These values belong to the calculated collinear order, which may well not be the real one, and another order would have others.", "The finest k-mesh has 1,944 points, with 104 empty bands and a smearing of 0.1 eV.", "An element's sites are numbered as they come in the structure.", "The remaining notes are on the crystal's structure and ground state.", "r²SCAN can make the volume of a compound of divalent Eu 5% too small.", "r²SCAN puts europium's filled 4f states too high, so the real gap may be much wider than r²SCAN's.", "r²SCAN+rVV10 can choose the wrong magnetic order, or give one to a crystal that really has none."], "caution": "Some of these results are doubtful; see the notes after them.", "values": {"anisotropy_constant_MJ_per_m3": null}, "structure": {"cell": {"a": 6.465, "c": 4.835}, "sites": [["Eu", "1a", 0, 0, 0], ["Re", "2d", "1/3", "2/3", 0.3632], ["O", "2d", "1/3", "2/3", 0.7175], ["O", "6i", 0.1852, 0.8148, 0.2553]], "relaxed_in": "r²SCAN+rVV10", "starting_structure": "a calculated one from the Materials Project"}, "ground_state": {"method": "r²SCAN+rVV10", "program": "dft", "energy_above_hull_meV_per_atom": 2, "magnetic_order": "ferromagnetic", "kind_of_order_is_decided_in_this_method": false}, "notes_on_the_results": {"notes": ["None of the figures below is given as a value, since in r²SCAN Eu's f shell has an orbital moment of 0.49 μB against its spin, so it isn't just half filled, and semilocal functionals misjudge f levels that lie so near the Fermi level.", "Spin–orbit coupling is added to the collinear state by second variation. In r²SCAN the spin moments within atomic spheres are Eu 6.54, Re 0.05 μB. The net spin moment gives μ₀M = 0.47 T. Without spin–orbit coupling, and on a rough k-mesh, the gap is about 0.2 eV.", "The easy axis comes out as c. Spins at right angles to it, along a, cost 2.19 meV per magnetic atom more, so K = 2.01 MJ/m³, to within about 0.42 from the k-points and their smearing.", "Orbital moments within atomic spheres, in second variation, with the spins along c and then along a, and positive where parallel to the atom's spin: Eu −0.495 and −0.445; Re −0.011 and −0.010; O1 −0.005 and 0.002 μB.", "Nor is the anisotropy settled, since in the self-consistent runs with spin–orbit coupling it has next to no gap.", "The remaining notes are on the crystal's structure and ground state.", "The crystal's relaxation began in space group P-3 with 11 atoms in the primitive cell, and ended within 0.03 Å of the higher symmetry of space group P-3m1.", "The magnetic order is undecided, since the lowest states are too close to rank with confidence."]}, "run_times": {"this_property": ["r²SCAN single point with force-theorem magnetic anisotropy, 2 runs (11 atoms, 243 k-points, spin-polarised): 38 s and 63 s (1,944-point k-mesh for the non-self-consistent bands) on 16 vCPUs (Intel Xeon).", "pymatgen, Ewald sums of magnetic dipoles: 1 s on 4 vCPUs (AMD EPYC).", "r²SCAN+SOC single point (11 atoms, 1,944 k-points): 8.8 min on 16 vCPUs (Intel Xeon).", "Together these used 2.8 vCPU-hours."]}}